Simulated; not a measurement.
{"formula": "AgCd2GaSe4", "space_group": "I-42m", "property": "Seebeck coefficient against doping and temperature", "of": {"carriers": "holes"}, "method": {"name": "Boltzmann equation at a constant relaxation time, on r²SCAN's bands with spin–orbit coupling and without rVV10", "program": "The DFT code and BoltzTraP2 26.3.1", "known_error": "In our tests on 18 doped crystals with gaps under 1 eV in r²SCAN, it missed 76 measured coefficients by 24 μV/K in the median, and nine in ten by under 100."}, "notes": ["BoltzTraP2 interpolated the bands from 162 k-points that symmetry leaves distinct, and misses further points near the edges by about 2 meV.", "Each mass is that of one parabolic band with as many holes and the same conductivity or Seebeck coefficient. Those are of the holes alone, and count the undoped crystal's own among them.", "The values without an axis are for grains of all orientations side by side.", "While one sign of carrier conducts, the coefficient depends on how the relaxation time changes with energy, and not on its length. The second set of values has scattering in proportion to the density of states, which in doped crystals missed measurements by more, nearly always falling short, and sometimes had the wrong sign.", "Doping only moves the Fermi level in the static crystal's bands, which is crude at 10²¹ per cm³. Phonon drag and polarons are left out, and whether the crystal can be so doped or so heated isn't calculated.", "The remaining notes are on the crystal's structure and ground state.", "r²SCAN+rVV10 puts Cu's and Ag's filled d levels too high, so such a compound's gap is typically 0.6 to 1.1 eV too narrow, and can close."], "caution": "Some of these results are doubtful; see the notes after them.", "structure": {"cell": {"a": 6.053, "c": 11.533}, "sites": [["Ag", "2a", 0, 0, 0], ["Cd", "4d", 0, 0.5, 0.25], ["Ga", "2b", 0, 0, 0.5], ["Se", "8i", 0.2334, 0.2334, 0.383]], "relaxed_in": "r²SCAN+rVV10", "starting_structure": "a calculated one from the Alexandria database"}, "values": {"net_doping_per_cm3": [1e+18, 1e+19, 1e+20, 1e+21], "seebeck_coefficient_microvolt_per_K": {"300 K": [476, 287, 141, 63], "600 K": [628, 432, 250, 116], "900 K": [509, 511, 322, 156]}, "seebeck_coefficient_with_scattering_by_density_of_states_microvolt_per_K": {"300 K": [374, 186, 53, -1], "600 K": [500, 310, 133, 23], "900 K": [-487, 305, 202, 62]}, "seebeck_coefficient_by_axis_microvolt_per_K": {"a": {"300 K": [502, 310, 151, 61], "600 K": [638, 441, 256, 116], "900 K": [509, 516, 326, 158]}, "c": {"300 K": [447, 259, 125, 67], "600 K": [611, 416, 240, 116], "900 K": [508, 502, 314, 152]}}, "conductivity_over_relaxation_time_1e18_per_ohm_m_s": {"300 K": [0.041, 0.39, 3.2, 22], "600 K": [0.029, 0.28, 2.6, 19], "900 K": [0.026, 0.21, 2.1, 17]}, "conductivity_over_relaxation_time_by_axis_1e18_per_ohm_m_s": {"a": {"300 K": [0.033, 0.33, 3.1, 22], "600 K": [0.027, 0.26, 2.5, 19], "900 K": [0.025, 0.21, 2.0, 16]}, "c": {"300 K": [0.057, 0.53, 3.6, 24], "600 K": [0.033, 0.32, 2.9, 20], "900 K": [0.027, 0.23, 2.2, 17]}}, "undoped_seebeck_coefficient_microvolt_per_K": {"600 K": -572, "900 K": -396}, "undoped_seebeck_coefficient_with_scattering_by_density_of_states_microvolt_per_K": {"600 K": -713, "900 K": -458}, "undoped_seebeck_coefficient_by_axis_microvolt_per_K": {"a": {"600 K": -582, "900 K": -398}, "c": {"600 K": -555, "900 K": -390}}, "undoped_conductivity_over_relaxation_time_1e18_per_ohm_m_s": {"600 K": 0.00091, "900 K": 0.031}, "undoped_conductivity_over_relaxation_time_by_axis_1e18_per_ohm_m_s": {"a": {"600 K": 0.00088, "900 K": 0.03}, "c": {"600 K": 0.00095, "900 K": 0.032}}, "undoped_carriers_of_each_sign_per_cm3": {"600 K": 3400000000000000.0, "900 K": 1.3e+17}, "fermi_level_below_the_valence_band_top_eV": {"300 K": [-0.07, -0.01, 0.07, 0.22], "600 K": [-0.23, -0.11, 0.02, 0.19], "900 K": [-0.42, -0.25, -0.06, 0.15]}, "conductivity_mass_in_electron_masses": {"300 K": [0.69, 0.72, 0.87, 1.3], "600 K": [0.99, 0.99, 1.1, 1.5], "900 K": [1.3, 1.3, 1.4, 1.7]}, "seebeck_mass_in_electron_masses": {"300 K": [0.87, 0.92, 1.2, 2.2], "600 K": [1.4, 1.4, 1.6, 2.2], "900 K": [1.8, 1.8, 1.9, 2.2]}, "highest_power_factor_over_relaxation_time_1e10_W_per_m_K2_s": {"300 K": 9.0, "600 K": 26, "900 K": 40}, "doping_at_that_power_factor_per_cm3": {"300 K": 7e+20, "600 K": 9e+20, "900 K": 1e+21}, "seebeck_coefficient_at_that_power_factor_microvolt_per_K": {"300 K": 71, "600 K": 124, "900 K": 156}, "with_a_coefficient_of_at_least_100_microvolt_per_K": {"highest_power_factor_over_relaxation_time_1e10_W_per_m_K2_s": {"300 K": 8.1}, "doping_at_that_power_factor_per_cm3": {"300 K": 3e+20}, "seebeck_coefficient_at_that_power_factor_microvolt_per_K": {"300 K": 101}}, "gap_of_these_bands_eV": 0.86}, "ground_state": {"method": "r²SCAN+rVV10", "program": "dft", "energy_above_hull_meV_per_atom": 2, "magnetic_order": "none"}, "notes_on_the_results": {"notes": ["The undoped crystal's own electrons and holes change the coefficient by 10 μV/K or more up to 10¹⁸ per cm³ at 900 K, and the second set's often at heavier doping and lower temperature too. Those values hang on the gap, and on giving electrons and holes the same relaxation time. r²SCAN usually makes a gap too narrow. HSE06 gives these bands a gap of 1.39 eV.", "The bands have a gap of 0.86 eV, against a gap of 0.92 eV without spin–orbit coupling.", "Within 0.3 eV of their top, the valence bands have maxima at Γ (one valley) and at Γ (one valley, 0.14 eV lower).", "The undoped values hang on the gap, and the coefficient above all on the assumption that electrons and holes have the same relaxation time. At 600 K they hold only for a perfect crystal, since a real one's defects can outnumber so few carriers. At 300 K the gap is too wide for the sums to give them.", "The highest power factor is sought among the dopings of 10¹⁷ to 10²¹ per cm³ that give the coefficient the carriers' own sign, and leave the Fermi level within 0.5 eV of the gap. At 900 K it is still rising at one of those limits. At 300 K its coefficient is under 100 μV/K in size, so the carriers' own conduction of heat would leave a poor thermoelectric."]}, "run_times": {"this_property": ["r²SCAN single point, 2 runs (8 atoms): 9 s (75 k-points) and 14 s (200 k-points) on 4 vCPUs (AMD EPYC).", "r²SCAN single point with band energies, 2 runs (8 atoms, 5×5×5 k-mesh): 10 s (bands at 3 k-points) and 25 s (bands at 70 k-points) on 4 vCPUs (AMD EPYC).", "r²SCAN+SOC single point with band energies, 4 runs (8 atoms, 5×5×5 k-mesh): from 18 s (bands at 16 k-points) to 38 s (bands at 68 k-points) on 16 vCPUs (AMD EPYC), summing to 1.9 min.", "BoltzTraP2, band interpolation and Boltzmann transport (8 atoms, 10 bands, 162 irreducible k-points): 8 s on 4 vCPUs (AMD EPYC).", "BoltzTraP2, band interpolation and search for valleys (8 atoms, 10 bands, 162 irreducible k-points): 7 s on 4 vCPUs (AMD EPYC).", "Together these used 36 vCPU-minutes."]}}